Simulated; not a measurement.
{"formula": "SrYSi4N7", "space_group": "P6_3mc", "property": "relaxed structure and formation energy", "method": {"name": "r²SCAN", "program": "dft", "known_error": "On compounds other than oxides and halides in our tests, it missed measured formation enthalpies by 0.06 eV per atom and volumes by 1.6% on average. Its competing phases and elements may have used any of our builds. Put on one zero, their energies agreed within 0.13 meV per atom in nine of ten, but about one magnetic run in fifty ended in another state."}, "notes": ["A learned potential took the relaxation's first steps, and DFT finished it. No distortion of lower symmetry was looked for, except any that an order of spins or orbitals brings, so the crystal may be unstable against one.", "The hull is built from a list of measured and predicted phases of these elements, in the same method. Most of those were relaxed by a learned potential and then loosely by DFT, which in a few left the potential's cell as it was.", "In our tests the cohesive energies of 22 transition metals missed by 0.4 eV per atom on average, and a compound carries its elements' errors in proportion.", "A label such as Si1 counts that element's sites, in the structure's order.", "Our list of phases has no other structure of this formula, so none was compared.", "The gap in r²SCAN is typically 20 to 30% too narrow, by our tests."], "structure": {"cell": {"a": 6.017, "c": 9.812}, "sites": [["Sr", "2b", "1/3", "2/3", 0], ["Y", "2b", "1/3", "2/3", 0.3696], ["Si", "2a", 0, 0, 0.4463], ["Si", "6c", 0.1738, 0.8262, 0.6791], ["N", "2a", 0, 0, 0.2556], ["N", "6c", 0.1527, 0.8473, 0.5065], ["N", "6c", 0.4882, 0.5118, 0.7309]], "relaxed_in": "r²SCAN", "before_relaxation": {"source": "a calculated one from the Materials Project", "space_group": "P6_3mc", "cell": {"a": 6.061, "c": 9.888}, "sites": [["Sr", "2b", "1/3", "2/3", 0], ["Y", "2b", "1/3", "2/3", 0.3691], ["Si", "2a", 0, 0, 0.4461], ["Si", "6c", 0.174, 0.826, 0.6784], ["N", "2a", 0, 0, 0.2553], ["N", "6c", 0.1529, 0.8471, 0.5059], ["N", "6c", 0.4884, 0.5116, 0.7304]]}}, "values": {"formation_energy_eV_per_atom": -1.471, "energy_above_hull_meV_per_atom": 0, "cohesive_energy_eV_per_atom": 5.94, "band_gap_eV": 3.43, "gap_is_direct": false, "least_direct_gap_eV": 3.57, "density_g_per_cm3": 4.18, "volume_Å3_per_atom": 11.83, "magnetic_order": "none", "dimensions_of_bonding": 3, "is_polar": true, "nearest_neighbours_Å": {"Si–N": 1.7, "Y–N": 2.3, "Sr–N": 2.93}, "neighbours": {"Sr": "12 N (3 at 2.93, 6 at 3.01 and 3 at 3.09 Å) [SrN₁₂ anticuboctahedron]", "Y": "6 N (3 at 2.30 and 3 at 2.31 Å) [YN₆ octahedron]", "Si1": "4 N (3 at 1.70 and 1 at 1.87 Å) [SiN₄ tetrahedron, uneven bonds]", "Si2": "4 N (1 at 1.71, 2 at 1.72 and 1 at 1.96 Å) [SiN₄ tetrahedron, uneven bonds]", "N1": "4 Si (1 at 1.87 and 3 at 1.96 Å)", "N2 and N3": "2 Si at 1.70 to 1.72 Å (114 to 118° apart), 1 Y at 2.30 to 2.31 Å and 2 Sr at 2.93 to 3.09 Å"}, "shortest_distances_of_other_pairs_Å": {"Si–Si": 2.88, "Y–Si": 3.46, "Sr–Si": 3.49, "Sr–Y": 3.63}, "lowest_mixture_of_other_formulas": [{"formula": "Sr2Si5N8", "space_group": "Pmn2_1", "share_of_atoms": 0.577, "formation_energy_eV_per_atom": -1.392, "structure_is_from": "the Materials Project"}, {"formula": "Y3Si6N11", "space_group": "P4bm", "share_of_atoms": 0.385, "formation_energy_eV_per_atom": -1.534, "structure_is_from": "the Materials Project"}, {"formula": "YN", "space_group": "Fm-3m", "share_of_atoms": 0.038, "formation_energy_eV_per_atom": -1.959, "structure_is_from": "the Materials Project"}], "energy_above_that_mixture_meV_per_atom": -3}, "measured": ["Measured: volume 11.57 Å³/atom (diffraction)."], "notes_on_the_results": {"notes": ["Through its 12 N, Sr shares faces with 4 Y, edges with 12 Si, and corners with 12 Sr. Through its 6 N, Y shares faces with 4 Sr, and corners with 12 Si. Through its 4 N, each Si shares edges with 3 Sr, and corners with 3 Y and 6 Si (Si–N–Si 106 to 118°).", "The formation energy is relative to fcc Sr (ferromagnetic in r²SCAN, unlike the real metal; the moments lower that metal by about 8 meV per Sr atom), hcp Y (ferromagnetic in r²SCAN, unlike the real metal; the moments lower that metal by about 40 meV per Y atom), diamond Si and N₂ molecules.", "The relaxed crystal is itself among the listed phases, one from the Materials Project, and the Materials Project or the COD lists a sample in its space group.", "No moments survive from a start with parallel spins.", "The band gap is indirect, from M to Γ. The least direct gap lies at Γ."]}, "run_times": {"relaxation_and_ground_state": ["r²SCAN single point, 2 runs (26 atoms): 15 s (48 k-points, spin-polarised) and 30 s (144 k-points) on 4 vCPUs (Intel Xeon).", "r²SCAN relaxation (26 atoms, 48 k-points, 6 steps): 14 s on 4 vCPUs (AMD EPYC 9R45).", "r²SCAN single point with band energies (26 atoms, 48 k-points, bands at 48 k-points): 13 s on 16 vCPUs (AMD EPYC).", "r²SCAN single point with band energies (26 atoms, 48 k-points, bands at 18 k-points): 23 s on 4 vCPUs (AMD EPYC).", "Together these used 8.9 vCPU-minutes."]}}